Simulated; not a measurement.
{"material": "amorphous Hf₂Ta₂O₉ on 4H-SiC", "family": "amorphous insulators on GaN and silicon carbide", "design": {"channel": "4H-SiC", "host": "Hf", "guest": "Ta", "share": 0.5, "nitrogen": 0}, "what": "band alignment of amorphous Hf₂Ta₂O₉ on 4H-SiC(0001)", "method": "The line-up is the mean of 10 stacks in r²SCAN, and the insulator's edges are the median of 6 vibrating cells in dielectric-dependent PBE0. All were quenched with the learned potential PET-MAD. The channel's edges are HSE06's, with spin–orbit coupling. The code is our DFT code, but for the channel's lattice and spin–orbit shift and the permittivity, which are VASP's. The interfaces are abrupt, with no interlayer. A stack has a gap if r²SCAN gives it over 0.3 eV at its one k-point. The others are averaged in, and the barriers are unsound if they are the majority. The optical permittivity is from r²SCAN in VASP.", "check_against_measurements": {"summary": "Barriers for holes were compared with 18 photoemission values from three groups, mostly of simple oxides on GaN. A change of insulator within one group's values was 0.63 eV off, against 1.03 eV for predicting no change, but among the metal oxides alone it was hardly better than predicting no change. Barriers for electrons failed the same check (1.6 eV off, no better than no change), and oxynitrides, the interface's own dipole and the other properties are unchecked.", "properties": {"barrier for holes": {"bar": "missed, with an error in a change of 0.63 eV, where 0.5 was allowed and predicting no change gives 1.03", "least_change_taken_as_resolved": "0.65 eV"}}, "failed": {"barrier for electrons": "an error in a change of 1.63 eV, against a bar of 0.50 and 1.60 for predicting no change"}}, "caveats": ["The hybrid's gaps of these glasses can miss those of real films by about 2 eV either way. Silica's is 9.9 eV against a measured 8.9 (Afanas'ev and Stesmans, 2000), and MgO's barriers on GaN are 2.3 eV for holes and 0.1 for electrons, against a measured 1.2 and 2.8 (Supardan and colleagues, 2019)."], "caution": "Some of these results are doubtful; see the notes after them.", "against_photoemission": "This very pair wasn't compared. In the check's Al₂Hf₂O₇ on 4H-SiC, the insulator's conduction edge over the channel's valence edge is 0.24 eV below one group's measured value, and the barrier for holes is 1.01 eV above one group's measured value. In the check's HfO₂ on 4H-SiC, the insulator's conduction edge over the channel's valence edge is 0.23 eV above one group's measured value, and the barrier for holes is 0.57 eV above one group's measured value. This design may miss by another amount.", "percent_of_stacks_with_a_gap": 100.0, "channel_gap_ev": 3.137, "values": {"electron_barrier_ev": 0.532, "hole_barrier_ev": 2.208, "insulator_gap_ev": 5.877, "density_g_cm3": 7.559, "optical_permittivity": 3.904}, "standard_errors_of_sampling": {"electron_barrier_ev": 0.116, "hole_barrier_ev": 0.093, "insulator_gap_ev": 0.09, "density_g_cm3": 0.153, "optical_permittivity": 0.084}, "definitions": "The barrier for holes is the channel's valence edge less the insulator's, and that for electrons is the insulator's conduction edge less the channel's. By our own rule, the glass's valence edge passes over one filled level for every 20 anions, which in oxides usually puts it 0.2 to 0.7 eV under the highest, and with nitrogen can put it further. Its conduction edge passes over up to as many empty levels that are spread over fewer than ten atoms.", "notes_on_the_results": {"known_limit": "Against 12 measured cases on GaN and SiC, ten of this method's conduction edges were within about 0.8 eV, as often high as low. MgO's was about 3 eV too low, and that of an oxide of Al and Ti 1.5 eV too high. So a change in the barrier for electrons between insulators was no better than predicting none. "}, "run_times": ["r²SCAN and HSE06 on the channel's crystal in our DFT code (8 atoms): 8 s on 16 vCPUs (Intel Xeon).", "melt, quench and vibrations of the glass with PET-MAD, 6 runs (104 atoms): 1,534 to 1,599 s each on 4 vCPUs (AMD EPYC).", "r²SCAN relaxation of the glass in our DFT code, 6 runs (104 atoms): 231 to 659 s each on 16 vCPUs (AMD EPYC, Intel Xeon).", "levels of the glass in our DFT code, once with HSE06 and twice with dielectric-dependent PBE0, 6 runs (104 atoms): 315 to 992 s each on 16 vCPUs (AMD EPYC, Intel Xeon).", "melt and quench of the insulator on the channel with PET-MAD, 10 runs (271 atoms): 1,010 to 1,576 s each on 16 vCPUs (AMD EPYC).", "r²SCAN relaxation of the stack in our DFT code, 10 runs (367 atoms): 183 to 629 s each on 16 vCPUs (AMD EPYC, Intel Xeon)."]}